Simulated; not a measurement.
{"formula": "V7P4", "space_group": "C2/m", "property": "electric field gradients and quadrupole couplings", "method": {"name": "r²SCAN", "program": "dft", "known_error": "In our tests on 74 crystals, 83 quadrupole couplings of various elements lay typically 10% from the measured ones, and within 25% four times in five, though small ones can be far off."}, "notes": ["The gradients are for atoms at rest. Vzz is the tensor's principal value of largest size. A coupling is the size of eQVzz/h, for the isotope's tabulated quadrupole moment Q (Stone, IAEA, INDC(NDS)-0833, 2021). A site's number counts its element's sites in the structure's order."], "caution": "Some of these results are doubtful; see the notes after them.", "structure": {"cell": {"a": 13.844, "b": 3.238, "c": 12.821, "beta": 104.61}, "sites": [["V", "2a", 0, 0, 0], ["V", "2d", 0, 0.5, 0.5], ["V", "4i", 0.002, 0, 0.6604], ["V", "4i", 0.1777, 0, 0.5419], ["V", "4i", 0.1954, 0, 0.3091], ["V", "4i", 0.2099, 0, 0.7956], ["V", "4i", 0.3373, 0, 0.0297], ["V", "4i", 0.4298, 0, 0.8284], ["P", "4i", 0.0627, 0, 0.8468], ["P", "4i", 0.176, 0, 0.1101], ["P", "4i", 0.3699, 0, 0.3377], ["P", "4i", 0.3721, 0, 0.603]], "relaxed_in": "r²SCAN", "starting_structure": "a guess, made by putting other elements into another crystal's structure, and relaxing or resizing it with learned potentials"}, "values": {"sites": {"V1": {"Vzz_1e21_V_per_m2": -3.28, "asymmetry": 0.31, "Vzz_axis": "along c", "isotope": "51V", "quadrupole_coupling_size_MHz": 4.13, "highest_NQR_line_MHz": 0.876}, "V2": {"Vzz_1e21_V_per_m2": 2.8, "asymmetry": 0.27, "Vzz_axis": "along a", "isotope": "51V", "quadrupole_coupling_size_MHz": 3.52, "highest_NQR_line_MHz": 0.748}, "V3": {"Vzz_1e21_V_per_m2": -2.37, "asymmetry": 0.61, "Vzz_axis": "towards a neighbouring P", "isotope": "51V", "quadrupole_coupling_size_MHz": 2.98, "highest_NQR_line_MHz": 0.613}, "V4": {"Vzz_1e21_V_per_m2": 0.93, "asymmetry": 0.33, "Vzz_axis": "at 68° to its shortest bond (to P)", "isotope": "51V", "quadrupole_coupling_size_MHz": 1.17, "highest_NQR_line_MHz": 0.247}, "V5": {"Vzz_1e21_V_per_m2": 1.73, "asymmetry": 0.98, "isotope": "51V", "quadrupole_coupling_size_MHz": 2.17, "highest_NQR_line_MHz": 0.417}, "V6": {"Vzz_1e21_V_per_m2": -3.67, "asymmetry": 0.23, "Vzz_axis": "towards a neighbouring P", "isotope": "51V", "quadrupole_coupling_size_MHz": 4.62, "highest_NQR_line_MHz": 0.985}, "V7": {"Vzz_1e21_V_per_m2": -1.26, "asymmetry": 0.13, "Vzz_axis": "at 49° to its shortest bond (to P)", "isotope": "51V", "quadrupole_coupling_size_MHz": 1.59, "highest_NQR_line_MHz": 0.339}, "V8": {"Vzz_1e21_V_per_m2": -2.42, "asymmetry": 0.26, "Vzz_axis": "at 49° to its shortest bond (to P)", "isotope": "51V", "quadrupole_coupling_size_MHz": 3.05, "highest_NQR_line_MHz": 0.649}, "P1": {"Vzz_1e21_V_per_m2": 2.11, "asymmetry": 0.72}, "P2": {"Vzz_1e21_V_per_m2": 2.1, "asymmetry": 0.66}, "P3": {"Vzz_1e21_V_per_m2": -1.38, "asymmetry": 0.41}, "P4": {"Vzz_1e21_V_per_m2": 2.63, "asymmetry": 0.78}}}, "ground_state": {"method": "r²SCAN", "program": "dft", "energy_above_hull_meV_per_atom": 0, "magnetic_order": "none"}, "notes_on_the_results": {"notes": ["By Löwdin's projections, V1's d orbitals hold 4.06 electrons, and dxy + dx²−y² − (dxz + dyz)/2 − dz² is −0.13, with z along the axis of Vzz; V2's d orbitals hold 4.07 electrons, and dxy + dx²−y² − (dxz + dyz)/2 − dz² is +0.10, with z along the axis of Vzz; V6's d orbitals hold 4.16 electrons, and dxy + dx²−y² − (dxz + dyz)/2 − dz² is −0.15, with z along the axis of Vzz. These counts move charge from anions to cations, so they compare only between sites with like neighbours, and to about 0.03 electron. A positive imbalance makes Vzz more positive, but uneven p orbitals, which aren't counted, often outweigh it.", "At P1, P2, P3 and P4, a coarser mesh of k-points may change the gradient by up to a quarter, or by 0.04 × 10²¹ V/m² where it is small.", "Where the asymmetry is near 1, Vzz's sign and axis say little."]}, "run_times": {"this_property": ["r²SCAN single point with electric field gradients, 2 runs (22 atoms): 27 s (324 k-points) and 57 s (735 k-points) on 16 vCPUs (AMD EPYC).", "r²SCAN single point (22 atoms, 324 k-points): 40 s on 16 vCPUs (AMD EPYC).", "Together these used 33 vCPU-minutes."]}}